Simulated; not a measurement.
{"formula": "Cu2SnF8", "space_group": "C2/m", "property": "magnetic ground state among collinear orders", "method": {"name": "r²SCAN+U (U = 3 eV on Cu)", "program": "dft", "known_error": "It can choose the wrong order, or give one to a crystal that really has none, and on three antiferromagnets of divalent Cu in our tests, r²SCAN with a U made the strongest coupling 1.3 to 1.9 times the measured one. Its competing phases and elements may have used one too. Put on one zero, their energies agreed within 0.13 meV per atom in nine of ten, but about one magnetic run in fifty ended in another state."}, "notes": ["The moments are spins alone, and a site's is that within a sphere whose radius is about 0.4 of its atom's shortest bond.", "A label such as F2 counts that element's sites, in the structure's order.", "The values with spin–orbit coupling rest on a further run, with no atom moved and the spins started along c. All the others leave it out.", "In our tests on five chlorides and bromides, the gap in r²SCAN with a U was up to 1.5 eV too narrow. We have tested no fluoride, whose gap may be several eV too narrow."], "caution": "Some of these results are doubtful; see the notes after them.", "values": {"magnetic_order": "antiferromagnetic", "kind_of_order_is_decided_in_this_method": true, "net_moment_μB_per_formula_unit": 0.0, "site_moments_μB": {"Cu": [0.81, -0.81], "F2": [0.08, -0.08]}, "with_spin_orbit": {"sizes_of_spin_moments_μB": {"Cu": 0.8}}, "without_it_on_the_same_k_points": {"sizes_of_spin_moments_μB": {"Cu": 0.81}}, "list_of_orders": [{"order": "the ground state's order (spins opposed in none of the Cu–Cu pairs at 3.06 Å, none at 4.51 Å, all at 4.64 Å and 4/7 at 7.07 Å)", "energy_meV_per_magnetic_atom": -1.0}, {"order": "spins opposed in none of the Cu–Cu pairs at 3.06 Å, none at 4.51 Å, half at 4.64 Å and 3/7 at 7.07 Å", "energy_meV_per_magnetic_atom": -0.9}, {"order": "spins opposed in half of the Cu–Cu pairs at 3.06 Å, all at 4.51 Å, none at 4.64 Å and 2/7 at 7.07 Å", "energy_meV_per_magnetic_atom": -0.5}, {"order": "spins opposed in half of the Cu–Cu pairs at 3.06 Å, all at 4.51 Å, half at 4.64 Å and 3/7 at 7.07 Å", "energy_meV_per_magnetic_atom": -0.3}, {"order": "parallel spins", "energy_meV_per_magnetic_atom": 0}]}, "structure": {"cell": {"a": 8.889, "b": 6.815, "c": 4.511, "beta": 92.41}, "sites": [["Cu", "4i", 0.3837, 0, 0.7396], ["Sn", "2a", 0, 0, 0], ["F", "4i", 0.17, 0, 0.7282], ["F", "4i", 0.4075, 0, 0.2514], ["F", "8j", 0.1093, 0.2045, 0.2298]], "relaxed_in": "r²SCAN+U (U = 3 eV on Cu)", "starting_structure": "a calculated one from the Alexandria database"}, "ground_state": {"method": "r²SCAN+U", "program": "dft", "energy_above_hull_meV_per_atom": 47}, "notes_on_the_results": {"notes": ["By their coarse meshes of k-points, the list's energies can be several meV off.", "Spins are parallel out to 4.51 Å, and opposed in all of the Cu–Cu pairs at 4.64 Å and in all at 4.82 Å. The spins form alternating (010) layers, 3.4 Å apart. The pairs that F bridges at over 140° are Cu–F–Cu at 4.51 Å (169°), all parallel.", "This is the lowest state found from 13 collinear starts. The list's distances and energies, per Cu, are from rougher runs with fewer k-points, on the structure relaxed from parallel spins. With the full k-points, and relaxed only where that promised a gain, this state lies 1.0 meV per Cu below parallel spins. Relaxing this order promised next to no gain, so its structure is the one to which the parallel start relaxed. The list leaves out further states, from −0.3 up.", "The electrons with a U may settle in several states, and this is the lowest that a search found in this cell."]}}